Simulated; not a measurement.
{"formula": "Mn3NiPd4", "space_group": "Fmmm", "property": "magnetocrystalline anisotropy and orbital moments", "method": {"name": "r²SCAN with spin–orbit coupling, in the projected form, by second variation, summed by tetrahedra", "program": "dft", "known_error": "On 20 ferromagnetic metals in our tests, given their measured structures and orders, it had the measured easy direction for 16 and the anisotropy constant within a factor of two for 10, but another order can reverse its sign. r²SCAN has no unique form for spins that can tilt. On 60 random magnets with small cells, in the DFT code but with smearing, older PAW data and coarser k-meshes, the spin–orbit part in its multicollinear form, which we trust less, differed from the projected form's by a median of 21%, and had the other sign for 6. In the projected form, second variation came within 10% of self-consistent runs for 56 of the 58 of those that had both."}, "notes": ["The anisotropy is for 0 K, and includes the dipolar energy. We haven't tested the orbital moments against measurements.", "The remaining notes are on the crystal's structure and ground state.", "r²SCAN can give a metal moments that are too large, or that the real one lacks, and can choose the wrong order.", "r²SCAN's large moments on Mn made several metals' volumes over 5% too large in our tests."], "values": {"anisotropy_constant_MJ_per_m3": 0.38, "anisotropy_energy_meV_per_magnetic_atom": 0.068, "easy_axis": "a", "hard_axis": "b", "direction_is_clear_of_the_k_point_error": true, "orbital_moments_μB": {"spins along a": {"Mn1": 0.009, "Mn2": 0.014, "Ni": 0.097}, "spins along c": {"Mn1": 0.014, "Mn2": 0.011, "Ni": 0.045}}}, "structure": {"cell": {"a": 5.622, "b": 7.244, "c": 11.221}, "sites": [["Mn", "4a", 0, 0, 0], ["Mn", "8i", 0, 0, 0.256], ["Ni", "4b", 0, 0, 0.5], ["Pd", "16j", 0.25, 0.25, 0.1236]], "relaxed_in": "r²SCAN", "starting_structure": "a calculated one from the Alexandria database"}, "ground_state": {"method": "r²SCAN", "program": "dft", "energy_above_hull_meV_per_atom": 54, "magnetic_order": "antiferromagnetic"}, "notes_on_the_results": {"notes": ["In the calculated order, spins are parallel out to 2.74 Å, and opposed in all of the Mn2–Mn2 pairs at 2.81 Å and in all of the Mn1–Mn2 pairs at 2.87 Å. An element's sites are numbered as they come in the structure. The real crystal's pattern can be another.", "Spin–orbit coupling is added to the collinear state by second variation. In r²SCAN the spin moments within atomic spheres are Mn1 ±4.13, Mn2 ±4.07, Ni ±0.86 μB. The magnetic atoms are taken to be those of Mn1, Mn2 and Ni.", "The easiest direction is a. Spins along c cost 0.068 meV per magnetic atom more, and along b, the hardest, 0.103. The barrier between the first two is K = 0.383 MJ/m³, to within about 0.038 from the k-points and how they are summed.", "In meV per magnetic atom, the energy along c less that along a is made of +0.060 from spin–orbit coupling in second variation with smearing, +0.014 from removing the smearing and −0.005 from the dipolar fields between the atoms (without a sample's shape). Half the change in each element's spin–orbit energy is Mn +0.007, Ni −0.002, Pd +0.049. That splits what two elements cause together equally between them, and would add up to the first part if second order were exact.", "Orbital moments are means over a site's atoms, projected on orthogonalised (Löwdin) atomic orbitals, in second variation, and positive where parallel to the atom's spin.", "The dipolar part is summed over the spin density of the run without spin–orbit coupling. It leaves out each atom's field on itself, taking an atom to be all the points that lie nearest to it.", "In its projected form, r²SCAN sees the spin density only along the direction that is being tested, so a tilt of the spins away from that direction has no exchange field.", "The finest k-mesh has 1,728 points. The directions' energies are summed on it by tetrahedra, which have no smearing but converge more slowly with the k-mesh. The density, the spin and orbital moments and the elements' shares have a Gaussian smearing of 0.1 eV. The PAW data and the cutoff, of 528 eV, are the defaults of the DFT code."]}, "run_times": {"this_property": ["r²SCAN single point (16 atoms, 216 k-points, spin-polarised): 77 s on 8 vCPUs (Intel Xeon).", "NumPy and SciPy, dipolar sum over the spin density: 10 s on 8 vCPUs (Intel Xeon).", "r²SCAN single point with force-theorem magnetic anisotropy, continued from the converged state (16 atoms, 216 k-points, 1,728-point k-mesh for the non-self-consistent bands, spin-polarised): 19 min on 8 vCPUs (Intel Xeon).", "Together these used 2.7 vCPU-hours."]}}